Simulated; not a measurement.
{"formula": "K6Na3GaSb4", "space_group": "P6_3/mmc", "property": "point defect", "of": {"defect": "interstitial Sb"}, "method": {"name": "r²SCAN+rVV10 supercell at one k-point, searched from several starting structures in PBEsol, corrected for its size, and set against HSE06's band edges", "program": "VASP 6.6.1, with our DFT code for the band edges and the permittivity, and pydefect 0.10.1 for the correction"}, "notes": ["Charges from +1 to −3 were calculated, in a supercell of 56 atoms whose images lie 10.1 Å apart. There, at one mean-value k-point, away from Γ, VASP relaxed 17 defect structures with PBEsol, and then, with r²SCAN+rVV10, the best at each charge that the defect held. A relaxation stops, often at its first step in the second functional, once it is predicted to gain under 4 meV more in the first or 8 meV in the second, and that gain is counted. One that runs out of steps may have up to 50 meV left. The size correction (after Kumagai and Oba) uses a static permittivity of 9.8 to 12.2 by axis.", "The remaining notes are on the crystal's structure and ground state.", "Without spin–orbit coupling, a narrow gap in r²SCAN+rVV10 of a compound of Sb, Te, Hg or Tl can be too wide as well as too narrow."], "caution": "Some of these results are doubtful; see the notes after them.", "values": {"host_band_gap_eV": 1.38, "stable_charges": null, "transition_levels": [{"charges": "+1/0", "above_valence_band_eV": 0.02, "below_conduction_band_eV": 1.36}, {"charges": "0/-1", "above_valence_band_eV": null, "below_conduction_band_eV": null}, {"charges": "-1/-2", "above_valence_band_eV": null, "below_conduction_band_eV": null}], "formation_energy_with_fermi_level_at_valence_band_top_eV": {"+1": 0.84, "0": 0.86, "-1": null, "-2": 3.1}, "formation_energy_with_fermi_level_in_mid_gap_eV": null, "growth_for_these_energies": {"favours_the_defect": "most", "chemical_potentials_from_elements_at_0_K_eV": {"Sb": -0.4}, "in_equilibrium_with": ["solid K₂NaGaSb₂ from Alexandria", "solid KSb from the Materials Project", "solid Na₃Sb from the Materials Project"]}, "opposite_growth": {"chemical_potentials_from_elements_at_0_K_eV": {"Sb": -1.19}, "in_equilibrium_with": ["solid K₂NaSb (structure by analogy)", "solid KNa₂Sb from the Materials Project", "solid KGa₃ from the Materials Project"], "adds_to_formation_energy_eV": 0.8}, "unpaired_electrons": {"+1": 0, "0": 1, "-1": 0, "-2": 1}}, "structure": {"cell": {"a": 10.103, "c": 10.422}, "sites": [["K", "12k", 0.208, 0.416, 0.5384], ["Na", "6h", 0.1153, 0.2306, 0.25], ["Ga", "2c", "1/3", "2/3", 0.25], ["Sb", "2a", 0, 0, 0], ["Sb", "6h", 0.482, 0.964, 0.25]], "relaxed_in": "r²SCAN+rVV10", "starting_structure": "a calculated one from the Materials Project"}, "ground_state": {"method": "r²SCAN+rVV10", "program": "our DFT code", "energy_above_hull_meV_per_atom": 0, "magnetic_order": "none"}, "notes_on_the_results": {"notes": ["Aligned by the mean electrostatic potential, HSE06's valence-band top lies 0.16 eV below r²SCAN+rVV10's, and its conduction-band bottom 0.11 eV above r²SCAN+rVV10's, whose gap is 1.11 eV with the supercell's settings. These values leave out spin–orbit coupling, which narrows the ground state's gap by 0.07 eV. Unless it is said below, a deep level stays put while those edges move, so its depth changes by that edge's shift.", "At a charge of −2 the electron has a wide orbital made of the band's own states, so that electron's energy is counted from the conduction-band bottom, and moves with it from r²SCAN to HSE06.", "At a charge of −2, with one unpaired electron, it has 2 Sb at 2.97 to 3.12 Å, 2 K at 3.11 Å and 2 Na at 3.29 to 3.36 Å, and 2 K atoms have moved 0.8 Å away from it. At a charge of 0, with one unpaired electron and 46% of the atoms' spin on one Sb, it has 2 Sb at 2.96 to 3.00 Å and 2 K at 3.16 Å, and 2 K atoms have moved 0.7 Å away from it. At a charge of +1, it has 3 Sb at 3.05 to 3.21 Å and 6 K at 3.31 to 3.48 Å.", "From its element at 0 K, whatever else that would form, it costs 0.40 eV less.", "The following capture's numbers are only for information, and aren't settled, since the energy of one of its two charges isn't. At a charge of −2 the defect can capture a hole from the valence-band top, which frees 0.81 eV. Its luminescence isn't settled, since with the atoms held the charge of −1 came out below its relaxed state, so these numbers are only for information. The relaxation is −0.23 eV within the cell, and −0.30 eV with the correction for its size, which would put the emission's peak at 1.11 eV. This capture is at the level (−1/−2), 0.81 eV above the valence-band top and 0.57 eV below the conduction-band bottom. That isn't among the levels above, since the state at a charge of −1 misses being stable by 0.31 eV where it comes nearest. In that state, it has 2 Sb at 2.83 to 3.21 Å and 6 K at 3.21 to 3.38 Å.", "The charge −1 may be stable, since it gives way only to a state with a further electron in a wide orbital, which so small a cell favours. So its energy and levels aren't settled. That charge may be the lowest in mid-gap, so the energy there isn't settled.", "These numbers aren't settled, and are only for information. The charges that came out stable are +1, 0 and −2. With the Fermi level at the valence-band top, the formation energy came out at 2.29 eV at a charge of −1. Counted from the valence-band top, the runs put the level (0/−2) at 1.12 eV. In mid-gap the formation energy came out at 0.86 eV.", "With the Fermi level at the valence-band top, the formation energy is 6.47 eV at a charge of −3. By these runs that charge is never stable, and in a larger cell the defect may not keep it.", "The level (+1/0) lies inside r²SCAN's own valence band, and would leave the gap if it moved with that edge to HSE06's. The level (+1/0) lies so near the valence-band top that the charge +1 may not be stable. Each charge's spin was chosen at a k-point that splits degenerate levels, and in PBEsol unless another came close there, so a higher one may be the true one. Only its likeliest places were calculated, so a lower one may have been missed. Only the nearest neighbours are listed, so longer bonds may be left out."], "on_the_method": {"known_error": "This sort of defect wasn't checked systematically, but donors' levels deeper than 0.1 eV were 0.4 eV from measured ones on average, and anion vacancies' 0.6 eV; formation energies were 0.5 eV off for Schottky and Frenkel pairs, nearly all in halides, and a like calculation of neutral oxygen vacancies was 0.8 eV off."}}, "run_times": {"this_property": ["Our DFT code, r²SCAN single point (28 atoms, 3×3×3 k-mesh): 24 s on 4 vCPUs (AMD EPYC).", "Our DFT code, r²SCAN single point (28 atoms, 4×4×4 k-mesh): 7 s on 16 vCPUs (AMD EPYC).", "Our DFT code, r²SCAN single point with band energies, 3 runs (28 atoms, 3×3×3 k-mesh): from 12 s (bands at 6 k-points) to 18 s (bands at 18 k-points) on 16 vCPUs (AMD EPYC), summing to 45 s.", "Our DFT code, r²SCAN single point with band energies (28 atoms, 3×3×3 k-mesh, bands at 4 k-points): 36 s on 4 vCPUs (AMD EPYC).", "Our DFT code, HSE06 single point with band energies (28 atoms, 2×2×2 k-mesh, bands at 1 k-point): 2.2 min on 32 vCPUs (AMD EPYC).", "Our DFT code, r²SCAN DFPT Γ-point phonons, permittivity and Born charges with their ground state (28 atoms, 3×3×3 k-mesh, 4×4×4 k-mesh for the density and further k-points of its own for the field's response): 5.2 min on 16 vCPUs (AMD EPYC).", "pydefect, finite-size charge corrections, 21 runs: 2 to 3 s each on 4 vCPUs (AMD EPYC), summing to 47 s.", "Its runs, timed or not, include those on the perfect crystal, and any on an element, but not those behind its hull of competing phases."]}}